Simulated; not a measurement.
{"formula": "La8CoAl2", "space_group": "C2/m", "property": "magnetic ground state among collinear orders", "method": {"name": "r²SCAN", "program": "dft", "known_error": "On metals of V to Ni other than oxides and halides in our tests, it told rightly whether a magnet has a net moment or is an antiferromagnet in 82 of 96, made strong magnets' net moments 14% too large on average, and gave moments to 13 of 22 that have no magnetic order. Its competing phases and elements may have used any of our builds. Put on one zero, their energies agreed within 0.13 meV per atom in nine of ten, but about one magnetic run in fifty ended in another state."}, "notes": ["The moments are spins alone, and a site's is that within a sphere whose radius is about 0.4 of its atom's shortest bond.", "r²SCAN puts the magnetic metals Cr, Fe and Co too low in energy beside many of their compounds, so one that has been made can seem unstable, most of all where that element is among its competing phases.", "Plain r²SCAN's moments in the antiferromagnetic metals that we tested were about right where the measured ones are large, but 1 to 2 μB too high where those are about 2 μB or less. Plain r²SCAN also gives moments, small or large, to many metals that have no magnetic order."], "caution": "Some of these results are doubtful; see the notes after them.", "structure": {"cell": {"a": 18.861, "b": 5.5, "c": 6.849, "beta": 112.06}, "sites": [["La", "4i", 0.0886, 0, 0.3864], ["La", "4i", 0.149, 0, 0.9231], ["La", "4i", 0.2851, 0, 0.7494], ["La", "4i", 0.4957, 0, 0.2139], ["Co", "2a", 0, 0, 0], ["Al", "4i", 0.327, 0, 0.3144]], "relaxed_in": "r²SCAN", "starting_structure": "a calculated one from the Alexandria database"}, "values": {"magnetic_order": "antiferromagnetic", "kind_of_order_is_decided_in_this_method": true, "net_moment_μB_per_formula_unit": 0.0, "site_moments_μB": {"Co": [0.6, -0.6]}, "list_of_orders": [{"order": "the ground state's order (spins opposed in none of the Co–Co pairs at 5.50 Å, none at 6.85 Å and all at 9.74 Å)", "energy_meV_per_magnetic_atom": -4.3}, {"order": "parallel spins", "energy_meV_per_magnetic_atom": 0}, {"order": "spins opposed in none of the Co–Co pairs at 5.50 Å, all at 6.85 Å and none at 9.74 Å", "energy_meV_per_magnetic_atom": 0.1}, {"order": "spins opposed in none of the Co–Co pairs at 5.50 Å, all at 6.85 Å and all at 9.74 Å (0.4 μB on Co)", "energy_meV_per_magnetic_atom": 2.8}, {"order": "spins opposed in all of the Co–Co pairs at 5.50 Å, none at 6.85 Å and half at 9.74 Å", "energy_meV_per_magnetic_atom": 3.3}]}, "ground_state": {"method": "r²SCAN", "program": "dft", "energy_above_hull_meV_per_atom": 30}, "notes_on_the_results": {"notes": ["By their coarse meshes of k-points, the list's energies can be several meV off.", "Spins are parallel out to 8.78 Å, and opposed in all of the Co–Co pairs at 9.74 Å and in all at 9.82 Å. The spins form alternating (100) layers, 8.7 Å apart. DFT often gives a metal weak moments that the real one lacks, so this one's may not be real.", "This is the lowest state found from seven collinear starts. The list's distances and energies, per Co, are from rougher runs with fewer k-points, on the structure relaxed from parallel spins. With the full k-points, and relaxed only where that promised a gain, this state lies 5.3 meV per Co below parallel spins. Relaxing this order promised next to no gain, so its structure is the one to which the parallel start relaxed. The list leaves out further states, from +5.2 up."]}}